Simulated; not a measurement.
{"formula": "Fe2MnGa", "space_group": "Immm", "property": "relaxed structure and formation energy", "method": {"name": "r²SCAN", "program": "dft", "known_error": "On magnetic metals in our tests, it missed measured formation enthalpies by 0.08 eV per atom and volumes by 2% on average. Its competing phases and elements may have used any of our builds. Put on one zero, their energies agreed within 0.13 meV per atom in nine of ten, but about one magnetic run in fifty ended in another state."}, "notes": ["The hull is built from a list of measured and predicted phases of these elements, in the same method. Most of those were relaxed by a learned potential and then loosely by DFT, which in a few left the potential's cell as it was.", "In our tests the cohesive energies of 22 transition metals missed by 0.4 eV per atom on average, and a compound carries its elements' errors in proportion.", "The states at the Fermi level are averaged over about 0.1 eV.", "r²SCAN puts the magnetic metals Cr, Fe and Co too low in energy beside many of their compounds, so one that has been made can seem unstable, most of all where that element is among its competing phases. In our tests, the formation energies of CoSb, Co₂P, Zr₂Co, HfCo₂, FeGe, FeSi and Cr₃Si lay about 0.1 to 0.2 eV per atom above measured ones, but those of Pt's alloys with Cr or Fe (CrPt₃, FePt, FePt₃ and Fe₃Pt) lay about as far below.", "r²SCAN can give a metal moments that are too large, or that the real one lacks, and can choose the wrong order."], "caution": "Some of these results are doubtful; see the notes after them.", "structure": {"cell": {"a": 3.186, "b": 3.972, "c": 8.094}, "sites": [["Fe", "4i", 0, 0, 0.2513], ["Mn", "2b", 0, 0.5, 0.5], ["Ga", "2d", 0.5, 0, 0.5]], "relaxed_in": "r²SCAN", "before_relaxation": {"source": "a calculated one from the Alexandria database", "space_group": "C2/m", "cell": {"a": 8.985, "b": 2.964, "c": 4.075, "beta": 116}, "sites": [["Fe", "4i", 0.2576, 0, 0.7569], ["Mn", "2a", 0, 0, 0], ["Ga", "2d", 0, 0.5, 0.5]]}}, "values": {"formation_energy_eV_per_atom": -0.063, "energy_above_hull_meV_per_atom": 78, "cohesive_energy_eV_per_atom": 3.91, "band_gap_eV": 0.0, "states_at_fermi_level_per_eV_per_atom": 0.6, "unenhanced_sommerfeld_coefficient_mJ_per_K2_per_mol_of_atoms": 1.41, "density_g_per_cm3": 7.66, "volume_Å3_per_atom": 12.81, "magnetic_order": "ferromagnetic", "kind_of_order_is_decided_in_this_method": false, "net_moment_μB_per_formula_unit": 8.44, "dimensions_of_bonding": 3, "is_polar": false, "nearest_neighbours_Å": {"Fe–Fe": 2.55, "Mn–Ga": 2.55}, "neighbours": {"Fe": "4 Fe at 2.55 Å, 4 Ga (2 at 2.57 and 2 at 2.84 Å) and 4 Mn (2 at 2.58 and 2 at 2.83 Å)", "Mn": "4 Ga at 2.55 Å and 8 Fe (4 at 2.58 and 4 at 2.83 Å)", "Ga": "4 Mn at 2.55 Å and 8 Fe (4 at 2.57 and 4 at 2.84 Å)"}, "shortest_distances_of_other_pairs_Å": {"Mn–Mn": 3.19, "Ga–Ga": 3.19}, "lowest_mixture_of_other_formulas": [{"formula": "Fe3Ga", "space_group": "Pm-3m", "share_of_atoms": 0.667, "formation_energy_eV_per_atom": -0.126, "structure_is_from": "the Materials Project"}, {"formula": "Mn3Ga", "space_group": "I4/mmm", "share_of_atoms": 0.333, "formation_energy_eV_per_atom": -0.172, "structure_is_from": "the Materials Project"}], "energy_above_that_mixture_meV_per_atom": 78}, "notes_on_the_results": {"notes": ["DFT reaches this structure both by itself and after a learned potential has taken the relaxation's first steps. No distortion of lower symmetry was looked for, except any that an order of spins or orbitals brings, so the crystal may be unstable against one.", "The crystal's relaxation began in space group C2/m with 4 atoms in the primitive cell, and ended within 0.03 Å of the higher symmetry of space group Immm.", "The formation energy is relative to ferromagnetic bcc Fe, antiferromagnetic δ-Mn (lower in r²SCAN than its usual form) and α-Ga.", "Another structure of this formula, one from the Materials Project in space group I4/mmm, lies 10 meV per atom above the crystal.", "The magnetic order is undecided, since the lowest states are too close to rank with confidence."]}, "run_times": {"relaxation_and_ground_state": ["The learned potential PET-OMat, first guess at the structure, which DFT may not use (4 atoms): 8 s on 4 vCPUs (Intel Xeon).", "r²SCAN single point, 11 runs (spin-polarised): from 7 s (4 atoms, 192 k-points) to 25 s (8 atoms, 432 k-points, light settings) on 4 vCPUs (AMD EPYC), summing to 2.4 min.", "r²SCAN single point, 10 runs (8 atoms, spin-polarised): from 6 s (480 k-points, light settings) to 31 s (2,160 k-points) on 16 vCPUs (AMD EPYC), summing to 1.8 min.", "r²SCAN relaxation, 6 runs (spin-polarised): from 15 s (8 atoms, 392 k-points, 9 steps) to 36 s (8 atoms, 378 k-points, 15 steps) on 16 vCPUs (AMD EPYC), summing to 2.4 min.", "r²SCAN relaxation, 2 runs (4 atoms, 315 k-points, spin-polarised): 10 s (2 steps) and 15 s (6 steps) on 4 vCPUs (AMD EPYC).", "r²SCAN single point (4 atoms, 864 k-points, spin-polarised, light settings): 46 s on 4 vCPUs (AMD EPYC).", "r²SCAN single point with band energies (4 atoms, 4,320 k-points, bands at 633 k-points, spin-polarised): 15 s on 16 vCPUs (AMD EPYC).", "Together these used 85 vCPU-minutes."]}}